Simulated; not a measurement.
{"formula": "IrF4", "space_group": "Fdd2", "property": "Raman spectrum", "method": {"name": "harmonic modes at Γ, from force constants by displacements in r²SCAN", "program": "The DFT code, with our own scripts for the modes and their symmetries", "known_error": "In our tests on 11 magnets with a gap, ten of them with a U, half of 62 measured Raman lines were met within 1.2%, and nine in ten within 3.8%."}, "notes": ["Only a few kinds of bond are examined in naming a mode's motion, so it may also stretch others.", "Scattering by magnons is left out.", "The values leave out spin–orbit coupling.", "The remaining notes are on the crystal's structure and ground state.", "The ground state's two gaps alone don't show whether spin–orbit coupling has inverted the bands.", "With spin–orbit coupling a gap in r²SCAN is usually too narrow, unless the bands are inverted, so it needn't be nearer the real one than the gap without.", "The magnetic orders were compared without spin–orbit coupling, which is strong on Ir, and can change which is lowest.", "r²SCAN can choose the wrong magnetic order, or give one to a crystal that really has none."], "caution": "The crystal's structure or ground state is in some doubt; see the notes after the results.", "structure": {"cell": {"a": 9.235, "b": 9.684, "c": 5.727}, "sites": [["Ir", "8a", 0, 0, 0], ["F", "16b", 0.1246, 0.1688, 0.9963], ["F", "16b", 0.1232, 0.4196, 0.7175]], "relaxed_in": "r²SCAN", "starting_structure": "a calculated one from the Materials Project"}, "values": {"lines_allowed_by_symmetry": 27, "strongest_line_cm-1": null, "strongest_line_percent_of_area": null, "strongest_line_efficiency_1e-9_per_cm_per_sr": null, "total_efficiency_1e-9_per_cm_per_sr": null, "lines": [{"frequency_cm-1": 114, "symmetry": "B2", "kinetic_energy_and_motion": "F 66%, Ir 34%"}, {"frequency_cm-1": 119, "symmetry": "A1", "kinetic_energy_and_motion": "F 99%"}, {"frequency_cm-1": 127, "symmetry": "B1", "kinetic_energy_and_motion": "F 58%, Ir 42%"}, {"frequency_cm-1": 136, "symmetry": "B1", "kinetic_energy_and_motion": "F 91%"}, {"frequency_cm-1": 139, "symmetry": "A2", "kinetic_energy_and_motion": "Ir 82%, F 18%"}, {"frequency_cm-1": 160, "symmetry": "B2", "kinetic_energy_and_motion": "F 85%"}, {"frequency_cm-1": 188, "symmetry": "A1", "kinetic_energy_and_motion": "F 93%"}, {"frequency_cm-1": 193, "symmetry": "A2", "kinetic_energy_and_motion": "F 100%"}, {"frequency_cm-1": 201, "symmetry": "B2", "kinetic_energy_and_motion": "F 65%, Ir 35%"}, {"frequency_cm-1": 213, "symmetry": "A1", "kinetic_energy_and_motion": "F 100%"}, {"frequency_cm-1": 230, "symmetry": "A2", "kinetic_energy_and_motion": "F 99%"}, {"frequency_cm-1": 248, "symmetry": "B1", "kinetic_energy_and_motion": "F 89%"}, {"frequency_cm-1": 252, "symmetry": "B2", "kinetic_energy_and_motion": "F 89%"}, {"frequency_cm-1": 264, "symmetry": "A2", "kinetic_energy_and_motion": "F 94%"}, {"frequency_cm-1": 280, "symmetry": "B1", "kinetic_energy_and_motion": "F 61%, Ir 39%"}, {"frequency_cm-1": 371, "symmetry": "B1", "kinetic_energy_and_motion": "F 93%"}, {"frequency_cm-1": 392, "symmetry": "B2", "kinetic_energy_and_motion": "F 89%"}, {"frequency_cm-1": 395, "symmetry": "A2", "kinetic_energy_and_motion": "F 98%"}, {"frequency_cm-1": 406, "symmetry": "A1", "kinetic_energy_and_motion": "F 90%"}, {"frequency_cm-1": 512, "symmetry": "B1", "kinetic_energy_and_motion": "F 91%; stretches Ir–F"}, {"frequency_cm-1": 518, "symmetry": "B2", "kinetic_energy_and_motion": "F 87%; stretches Ir–F"}, {"frequency_cm-1": 554, "symmetry": "A2", "kinetic_energy_and_motion": "F 97%; stretches Ir–F"}, {"frequency_cm-1": 564, "symmetry": "A1", "kinetic_energy_and_motion": "F 97%; stretches Ir–F"}, {"frequency_cm-1": 652, "symmetry": "A2", "kinetic_energy_and_motion": "F 93%; stretches Ir–F"}, {"frequency_cm-1": 666, "symmetry": "B2", "kinetic_energy_and_motion": "F 89%; stretches Ir–F"}, {"frequency_cm-1": 670, "symmetry": "B1", "kinetic_energy_and_motion": "F 90%; stretches Ir–F"}, {"frequency_cm-1": 683, "symmetry": "A1", "kinetic_energy_and_motion": "F 92%; stretches Ir–F"}], "optical_modes_by_where_symmetry_allows_them": {"Raman": "7A2", "Raman and infrared": "6A1 + 7B1 + 7B2"}}, "ground_state": {"method": "r²SCAN", "program": "dft", "energy_above_hull_meV_per_atom": 0, "magnetic_order": "ferromagnetic"}, "notes_on_the_results": {"notes": ["The lines' areas aren't calculated. The DFT code gives a magnet's only in a GGA, and in PBEsol without a U this one has no gap, or almost none.", "A separate calculation of its harmonic spectrum, by frozen waves, found no imaginary mode at its own wavevectors.", "The remaining notes are on the crystal's structure and ground state.", "Without a U, the gap in r²SCAN of a compound with moments on an open d shell can be several times too narrow."]}, "run_times": {"this_property": ["r²SCAN finite-difference Γ-point phonons with their ground state (10 atoms, 7×7×7 k-mesh, spin-polarised): 4.0 min on 16 vCPUs (AMD EPYC).", "PBEsol single point (10 atoms, 72 k-points, spin-polarised): 10 s on 4 vCPUs (AMD EPYC).", "Together these used 65 vCPU-minutes."]}}